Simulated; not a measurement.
{"formula": "K3VF6", "space_group": "C2/m", "property": "phonon spectrum", "method": {"name": "harmonic phonons by finite displacements in r²SCAN+U", "program": "Our DFT code for the forces and phonopy 4.13 for the interpolation, with our own scripts for the force constants and sums", "known_error": "In our tests of r²SCAN, 11 of 136 crystals with a measured structure had an imaginary mode, and in 7 crystals whose lowest mode was at 20i to 73i cm⁻¹, VASP's lay within 9 cm⁻¹ of it."}, "notes": ["The force constants are from frozen waves at 6 distinct wavevectors, on a superlattice that is at least 12 Å across.", "The LO–TO splitting is from Born charges and ε∞ found by perturbation theory in our DFT code with PBEsol+U, on the crystal as relaxed in PBEsol+U, with a U of 2.4 eV on V, so the longitudinal modes and the highest frequency are less sure than the rest.", "The optical frequencies at Γ are without the shift of the longitudinal modes.", "The zone's boundary is listed only where a wave doubles the cell.", "The dispersion's lines are in the reciprocal axes of the conventional cell, and run from Γ up to the wave that doubles the primitive cell. A point with * is interpolated, which is least sure for the lowest branches, and can make a real mode imaginary. At ζ = 0 the longitudinal modes have their shift for that direction.", "A negative frequency is an imaginary one.", "Wavevectors q are in the reciprocal axes of the conventional cell.", "The remaining notes are on the crystal's structure and ground state.", "In our tests on five chlorides and bromides, the gap in r²SCAN with a U was up to 1.5 eV too narrow. We have tested no fluoride, whose gap may be several eV too narrow.", "r²SCAN+U can choose the wrong magnetic order, or give one to a crystal that really has none.", "With a U, an order of the d orbitals can distort a crystal far more than it really does."], "caution": "Some of these results are doubtful; see the notes after them.", "values": {"has_imaginary_modes": true, "most_imaginary_frequency_cm-1": -50, "most_imaginary_at": "q = (1, 0, 0)", "highest_frequency_cm-1": 571, "optical_frequencies_at_gamma_cm-1": [34, 69, 94, 112, 116, 129, 130, 142, 146, 147, 151, 178, 188, 197, 200, 238, 238, 257, 278, 280, 291, 329, 356, 482, 494, 497, 526], "highest_longitudinal_frequency_at_gamma_cm-1": 571, "frequencies_at_zone_boundary_cm-1": {"q = (1, 0, 0)": [-50, 45, 50, 67, 69, 84, 90, 106, 110, 132, 134, 149, 152, 166, 185, 193, 200, 209, 221, 236, 271, 285, 289, 302, 315, 408, 496, 504, 526, 527], "q = (0, 0, 1/2)": [-46, 29, 59, 61, 69, 96, 105, 106, 115, 120, 143, 156, 161, 167, 181, 188, 192, 202, 234, 235, 278, 278, 282, 298, 333, 364, 494, 496, 529, 555], "q = (1/2, 1/2, 0)": [-28, 36, 62, 70, 78, 105, 109, 120, 122, 127, 148, 148, 159, 178, 184, 185, 188, 200, 227, 248, 267, 274, 284, 286, 342, 355, 487, 493, 527, 566], "q = (1, 0, 1/2)": [-27, 22, 38, 73, 84, 90, 100, 108, 127, 129, 144, 154, 168, 171, 172, 190, 199, 200, 230, 252, 265, 273, 282, 298, 321, 366, 481, 502, 528, 561], "q = (1/2, 1/2, 1/2)": [55, 59, 63, 64, 78, 85, 94, 95, 106, 108, 133, 161, 162, 164, 184, 185, 198, 212, 224, 238, 259, 285, 289, 305, 352, 403, 491, 496, 523, 525]}, "dispersion_cm-1": {"(ζ, 0, 0)": {"ζ = 0": [0, 0, 0, 34, 69, 94, 112, 129, 130, 132, 142, 146, 147, 174, 178, 188, 197, 219, 238, 238, 257, 280, 280, 294, 329, 356, 491, 497, 526, 563], "ζ = 1/2*": [-36, 39, 42, 64, 66, 93, 97, 108, 128, 128, 131, 153, 164, 173, 180, 191, 196, 203, 231, 241, 263, 283, 283, 298, 321, 374, 497, 501, 526, 548], "ζ = 1": [-50, 45, 50, 67, 69, 84, 90, 106, 110, 132, 134, 149, 152, 166, 185, 193, 200, 209, 221, 236, 271, 285, 289, 302, 315, 408, 496, 504, 526, 527]}, "(0, ζ, 0)": {"ζ = 0": [0, 0, 0, 34, 69, 112, 115, 116, 129, 130, 142, 146, 151, 164, 188, 192, 200, 213, 238, 238, 257, 278, 281, 291, 329, 356, 482, 494, 526, 571], "ζ = 1/2*": [24, 41, 52, 54, 83, 103, 108, 108, 126, 129, 138, 155, 156, 174, 185, 187, 195, 201, 235, 243, 254, 278, 286, 287, 342, 365, 486, 501, 526, 555], "ζ = 1": [-50, 45, 50, 67, 69, 84, 90, 106, 110, 132, 134, 149, 152, 166, 185, 193, 200, 209, 221, 236, 271, 285, 289, 302, 315, 408, 496, 504, 526, 527]}, "(0, 0, ζ)": {"ζ = 0": [0, 0, 0, 34, 69, 94, 112, 116, 129, 130, 142, 147, 149, 159, 178, 194, 197, 227, 238, 238, 257, 280, 287, 292, 329, 356, 491, 497, 526, 563], "ζ = 1/4*": [-32, 36, 48, 70, 71, 88, 96, 111, 116, 125, 127, 153, 156, 170, 181, 194, 199, 213, 235, 237, 268, 279, 285, 295, 331, 360, 493, 496, 527, 559], "ζ = 1/2": [-46, 29, 59, 61, 69, 96, 105, 106, 115, 120, 143, 156, 161, 167, 181, 188, 192, 202, 234, 235, 278, 278, 282, 298, 333, 364, 494, 496, 529, 555]}}, "density_of_states": {"bin_width_cm-1": 40, "percent_of_modes": [4, 10, 13, 13, 15, 8, 7, 8, 4, 3, 0, 0, 7, 6, 1], "percent_imaginary": 1.7}, "mean_frequency_cm-1": null, "zero_point_energy_meV_per_atom": null, "vibrational_entropy_J_per_K_mol_atoms": null, "isochoric_heat_capacity_J_per_K_mol_atoms": null}, "structure": {"cell": {"a": 10.429, "b": 6.074, "c": 6.266, "beta": 123.52}, "sites": [["K", "2a", 0, 0, 0], ["K", "4i", 0.241, 0, 0.7279], ["V", "2d", 0, 0.5, 0.5], ["F", "4i", 0.2918, 0, 0.1943], ["F", "8j", 0.0577, 0.2744, 0.347]], "relaxed_in": "r²SCAN+U (U = 1 eV on V)", "starting_structure": "a calculated one from the Materials Cloud three-dimensional crystals database, as copied in the data set Massive Atomic Diversity"}, "ground_state": {"method": "r²SCAN+U", "program": "our DFT code", "energy_above_hull_meV_per_atom": 5, "magnetic_order": "ferromagnetic", "kind_of_order_is_decided_in_this_method": false}, "notes_on_the_results": {"notes": ["There are imaginary modes at 4 of the 6 wavevectors that were calculated. The lowest calculated mode is 50i cm⁻¹ at the zone-boundary point q = (1, 0, 0). It has 57% of its kinetic energy on F and 43% on K. So the crystal would distort at 0 K, unless zero-point motion prevents it. Heat can make such a structure stable, which harmonic phonons can't show.", "The sums over the modes don't count as values, since they need every mode to be real. With every imaginary mode, which is 1.7% of all, taken as a real one of the same size, the sums over the zone give a mean frequency of 219 cm⁻¹, a zero-point energy of 40.7 meV per atom, and at 298 K an entropy of 31.5 and a heat capacity of 22.2 J/(K·mol of atoms). The lowest gap in the spectrum runs from 305 to 315 cm⁻¹.", "The forces are those of its calculated ferromagnetic order at 0 K.", "Its d or f orbitals are ordered, and how its modes split depends on which of their states the search found.", "The remaining notes are on the crystal's structure and ground state.", "The crystal's relaxation moved far from the starting structure.", "The crystal's relaxation began in space group Fm-3m with 10 atoms in the primitive cell, and didn't keep that symmetry.", "The crystal lies 5 meV per atom above another structure of this formula, one built by analogy in space group P2_1/c.", "The magnetic order is undecided, since the lowest states are too close to rank with confidence."]}, "run_times": {"this_property": ["Our DFT code, r²SCAN+U single point, 85 runs (spin-polarised): from 12 s (10 atoms, 192 k-points) to 97 s (20 atoms, 96 k-points) on 16 vCPUs, summing to 67 min.", "Our DFT code, PBEsol+U single point, 5 runs (10 atoms, spin-polarised): from 6 s (3×3×3 k-mesh, light settings) to 21 s (6×6×6 k-mesh) on 4 vCPUs (AMD EPYC), summing to 54 s.", "Our DFT code, PBEsol+U search for the lowest filling of the orbitals, 2 runs (10 atoms, 16 k-points, spin-polarised, light settings): 5 to 34 s each on 4 vCPUs (AMD EPYC).", "Our DFT code, PBEsol+U relaxation (10 atoms, 60 k-points, spin-polarised, 5 steps): 18 s on 4 vCPUs (AMD EPYC).", "Our DFT code, PBEsol+U single point with band energies (10 atoms, 6×6×6 k-mesh, bands at 116 k-points, spin-polarised): 17 s on 16 vCPUs (AMD EPYC).", "Our DFT code, PBEsol+U single point with band energies (10 atoms, 6×6×6 k-mesh, bands at 10 k-points, spin-polarised): 20 s on 4 vCPUs (AMD EPYC).", "Our DFT code, PBEsol+U DFPT permittivity and Born charges with their ground state (10 atoms, 96 k-points, further k-points of its own for the field's response, spin-polarised): 59 s on 16 vCPUs (AMD EPYC).", "phonopy, phonon spectrum and thermal properties from given force constants (10 atoms): 3 s on 4 vCPUs (AMD EPYC).", "phonopy, phonon density of states from given force constants (10 atoms): 2 s on 4 vCPUs (AMD EPYC).", "phonopy, phonon dispersion from given force constants (10 atoms): 2 s on 4 vCPUs (AMD EPYC).", "Together these used 18 vCPU-hours."]}}